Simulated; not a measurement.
{"formula": "PdSe", "space_group": "P4_2/mbc", "property": "point defect", "of": {"defect": "S on Se's site", "site": ["Se", "8g", 0.4036, 0.9036, 0.25]}, "method": {"name": "r²SCAN supercell at one k-point, searched from several starting structures in PBEsol, corrected for its size, and set against HSE06's band edges", "program": "VASP 6.6.1, with our DFT code for the band edges and the permittivity, and pydefect 0.10.1 for the correction", "known_error": "This sort of defect wasn't checked systematically, but donors' levels deeper than 0.1 eV were 0.4 eV from measured ones on average, and anion vacancies' 0.6 eV; formation energies were 0.5 eV off for Schottky and Frenkel pairs, nearly all in halides, and a like calculation of neutral oxygen vacancies was 0.8 eV off."}, "notes": ["An electron that might trap itself beside it wasn't sought. Only the nearest neighbours are listed, so longer bonds may be left out."], "caution": "Some of these results are doubtful; see the notes after them.", "values": {"host_band_gap_eV": 0.92, "stable_charges": [0], "transition_levels": [], "formation_energy_with_fermi_level_at_valence_band_top_eV": {"0": 0.05}, "formation_energy_with_fermi_level_in_mid_gap_eV": 0.05, "growth_for_these_energies": {"favours_the_defect": "most", "chemical_potentials_from_elements_at_0_K_eV": {"S": -0.39, "Se": -0.2}, "in_equilibrium_with": ["solid Pd₃Se₂S from the Materials Project"]}}, "structure": {"cell": {"a": 11.688, "c": 7.057}, "sites": [["Pd", "8g", 0.1128, 0.6128, 0.25], ["Pd", "8h", 0.0448, 0.1303, 0], ["Pd", "8h", 0.2314, 0.3578, 0], ["Se", "8g", 0.4036, 0.9036, 0.25], ["Se", "16i", 0.1103, 0.823, 0.2245]], "relaxed_in": "r²SCAN", "starting_structure": "a measured one from the Crystallography Open Database"}, "ground_state": {"method": "r²SCAN", "program": "our DFT code", "energy_above_hull_meV_per_atom": 0, "magnetic_order": "none"}, "notes_on_the_results": {"notes": ["Charges from +2 to −2 were calculated, in a supercell of 96 atoms whose images lie 13.7 Å apart. There, at one mean-value k-point, away from Γ, VASP relaxed 16 defect structures with PBEsol, and then, with r²SCAN, the best at each charge that the defect held. A relaxation stops, often at its first step in the second functional, once it is predicted to gain under 4 meV more in the first or 8 meV in the second, and that gain is counted. One that runs out of steps may have up to 50 meV left. The size correction (after Kumagai and Oba) uses a static permittivity of 20 to 21 by axis, from our DFT code's perturbation theory with r²SCAN. That functional gives this crystal a direct gap of only 0.50 eV, so the permittivity is a rough one, from a coarse k-mesh that avoids the points of high symmetry. Of two sites it is on the one that is lowest at a charge of 0, by 0.12 eV in PBEsol. Its other charges were started only there, and on another site its levels may differ.", "Aligned by the mean electrostatic potential, HSE06's valence-band top lies 0.42 eV below r²SCAN's, and its conduction-band bottom 0.14 eV above r²SCAN's, whose gap is 0.35 eV with the supercell's settings. Unless it is said below, a deep level stays put while those edges move, so its depth changes by that edge's shift.", "The defect is neutral at every Fermi level, with no level in the gap.", "At a charge of 0, it has 4 Pd at 2.34 to 2.37 Å, where Se had 4 Pd at 2.43 to 2.45 Å.", "Another form of this crystal is 1 meV per atom lower, so this one may be unstable to a distortion that this supercell can't hold.", "The remaining notes are on the crystal's structure and ground state.", "In r²SCAN, a gap as narrow as this crystal's is often half the real one, or less."]}, "run_times": {"this_property": ["Our DFT code, r²SCAN single point (48 atoms, 12 k-points): 3.4 min on 4 vCPUs (AMD EPYC 7R43).", "Our DFT code, HSE06 single point with band energies (48 atoms, 4 k-points, bands at 6 k-points): 9.0 min on 32 vCPUs (AMD EPYC).", "Our DFT code, HSE06 single point (48 atoms, 4 k-points): 3.1 min on 32 vCPUs (AMD EPYC).", "Our DFT code, r²SCAN single point with band energies (48 atoms, 36 k-points, bands at 4 k-points): 2.7 min on 4 vCPUs (Intel Xeon Platinum 8259CL).", "Our DFT code, r²SCAN DFPT permittivity and Born charges with their ground state (48 atoms, 8 k-points): 33 min on 16 vCPUs (AMD EPYC).", "Our DFT code, r²SCAN DFPT Γ-point phonons with their ground state (48 atoms, 8 k-points): 13 min on one H100 GPU.", "pydefect, finite-size charge corrections, 12 runs: 2 s each on 4 vCPUs (AMD EPYC), summing to 24 s.", "Its runs, timed or not, include those on the perfect crystal, and any on an element, but not those behind its hull of competing phases."]}}